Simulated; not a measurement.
{"formula": "Ba2RhInN", "space_group": "P4/mmm", "property": "optical response and colour of a metal", "method": {"name": "r²SCAN+rVV10", "program": "dft", "known_error": "In our tests on 21 metals, its reflectance near 633 nm missed the measured one by 4 percentage points in the median, but by 19 to 28 in copper, TiN and AuAl₂, and in an earlier test by 38 in VN."}, "notes": ["The spectrum is that of independent particles, without local fields or spin–orbit coupling. The free electrons' damping isn't calculated, but taken as 0.1 eV. The transitions between bands are smeared by 0.1 eV, and their lifetimes, which would smooth peaks and dips, are left out.", "A reflectance is a flat surface's at normal incidence, and the colour is that of its mirror reflection in daylight. They and ε are means over polarisations. The film is free-standing and has that mean ε, and the sunlight is AM1.5G. The sphere is far smaller than the wavelength, and a value for a range is a mean over photon energy.", "These are the figures of the magnetic order that is given, and can change much with that order. The plasma energy and colour can be far off if the moments are false.", "The lowest plasmon is taken as the first energy at which ε₁ rises through zero with an ε₂ under 2, or under 5 if that zero is sharp. The strongest peak of energy loss can lie far higher. Over 8 eV ε₁ often grazes zero, so the plasmon can be many eV wide, and another zero could have counted. Its energy hasn't been tested against measurement."], "caution": "The crystal's structure or ground state is in some doubt; see the notes after the results.", "values": {"unscreened_plasma_energy_of_free_electrons_eV": 3.38, "polarisation_of_plasmon_and_onset": "along c", "lowest_plasmon_eV": 10.17, "interband_onset_eV": null, "reflectance_percent": {"450 nm": 48, "550 nm": 51, "633 nm": 55, "650 nm": 55}, "permittivity_at_633_nm": {"ε1": -6.1, "ε2": 8.4}, "interband_ε2": {"0.5 eV": 67, "0.75 eV": 42, "1 eV": 38, "1.25 eV": 24, "1.5 eV": 15, "2 eV": 8.0, "3 eV": 6.2, "5 eV": 4.1}, "plasmonic_quality_−ε1/ε2_at_633_nm": 0.72, "colour_CIELAB": {"L*": 77, "a*": 1, "b*": 4, "C*": 4}, "sunlight_absorbed_by_an_opaque_piece_percent": 40, "daylight_through_a_10_nm_film_percent": 46, "width_of_hyperbolic_range_eV": null, "absorption_of_a_small_sphere_in_water_um2_per_um3": {"400 to 700 nm": 29, "700 to 1350 nm": 7.5}, "mean_interband_ε2_from_800_to_2500_nm": 35}, "structure": {"cell": {"a": 5.918, "c": 3.77}, "sites": [["Ba", "2e", 0, 0.5, 0.5], ["Rh", "1a", 0, 0, 0], ["In", "1c", 0.5, 0.5, 0], ["N", "1b", 0, 0, 0.5]], "relaxed_in": "r²SCAN+rVV10", "starting_structure": "a calculated one from the Alexandria database"}, "ground_state": {"method": "r²SCAN+rVV10", "program": "dft", "energy_above_hull_meV_per_atom": 106, "magnetic_order": "antiferromagnetic"}, "notes_on_the_results": {"notes": ["The free electrons' plasma energy is 3.38 eV (3.1 across c and 4.0 along c). The plasmon is given for light polarised along c, where the crystal conducts best. That polarisation's ε₁ first rises through zero at 4.33 eV, but with an ε₂ of 3.5 that is too damped to count as a plasmon. With such a loss a zero counts only if its width is under a fifth of its energy, and this one's width is 1.70 eV. The lowest zero that is sharp, or has little loss, is the plasmon at 10.17 eV. By axis, the lowest plasmons are: 7.22 eV (a zero at 2.15 eV is too damped) across c and none under 8 eV (a zero at 4.33 eV is too damped) along c.", "Up to 8 eV, the mean ε₂ of the transitions between bands has a local peak of 5.0 at 4.6 eV. For light polarised along c, the ε₂ of the transitions between bands is already over 1 at 0.3 eV, the lowest energy that is looked at, so no onset is given. A clear window, in which it stays under 1 just above the plasmon, is looked for only where the plasmon lies under 5 eV.", "At 633 nm, by axis, ε is −0.87 + 8.5i across c and −16 + 8.2i along c. Depending on the polarisation, the reflectance runs from 40 to 82%, a contrast of 42 points.", "Between 0.5 and 5 eV, a small sphere of it in water absorbs with its most prominent peak at 3.62 eV, where its cross-section for each volume is 75 μm² per μm³ and ε is −2.6 + 3.4i for the polarisation that absorbs most. The sphere's plasmon needs ε₁ near −3.5 and a small ε₂.", "From 4.86 eV to 7.21 eV, ε₁ is negative for one polarisation and positive for another, and that is the widest of several such stretches. But to count as hyperbolic it has to be larger in size than ε₂ in both, and no such range is 0.05 eV wide. Within that stretch it comes nearest at 5.51 eV, where ε is 0.65 + 3.6i across c and −0.61 + 3.3i along c.", "The order of its spins splits polarisations that the structure makes alike, so its contrast between polarisations and any hyperbolic range may owe something to that order, and aren't given as values.", "The remaining notes are on the crystal's structure and ground state.", "Only some starts reach its moments, and DFT often gives such a metal moments that the real one lacks, so this one's may not be real."]}, "run_times": {"this_property": ["r²SCAN+rVV10 single point with independent-particle optics (10 atoms, 360 k-points, 180-point k-mesh for the optics, 159 bands, k·p interpolation between the k-points, spin-polarised): 87 s on 16 vCPUs (AMD EPYC)."]}}